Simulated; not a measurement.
{"formula": "Cs3KTl2H6", "space_group": "P-3m1", "property": "relaxed structure and formation energy", "method": {"name": "r²SCAN+rVV10", "program": "dft"}, "notes": ["A learned potential took the relaxation's first steps, and DFT finished it. No distortion of lower symmetry was looked for, except any that an order of spins or orbitals brings, so the crystal may be unstable against one.", "The values with spin–orbit coupling rest on a further run, with no atom moved. All the others leave it out.", "The hull is built from a list of measured and predicted phases of these elements, in the same method. Most of those were relaxed by a learned potential and then loosely by DFT, which in a few left the potential's cell as it was.", "Without spin–orbit coupling, which lowers free atoms of Tl, Pb, Bi and Po, the cohesive energy is too high.", "The formation energy leaves out zero-point energy, which matters with so much hydrogen.", "A label such as Cs1 counts that element's sites, in the structure's order.", "The formation energy is relative to bcc Cs, bcc K, hcp Tl and H₂ molecules.", "Our list of phases has no other structure of this formula, so none was compared.", "The gap in r²SCAN+rVV10 is typically 20 to 30% too narrow, by our tests."], "structure": {"cell": {"a": 6.472, "c": 8.128}, "sites": [["Cs", "1a", 0, 0, 0], ["Cs", "2d", "1/3", "2/3", 0.3327], ["K", "1b", 0, 0, 0.5], ["Tl", "2d", "1/3", "2/3", 0.841], ["H", "6i", 0.1886, 0.8114, 0.6925]], "relaxed_in": "r²SCAN+rVV10", "before_relaxation": {"source": "a calculated one from the Alexandria database", "space_group": "P-3m1", "cell": {"a": 6.57, "c": 8.206}, "sites": [["Cs", "1a", 0, 0, 0], ["Cs", "2d", "1/3", "2/3", 0.3361], ["K", "1b", 0, 0, 0.5], ["Tl", "2d", "1/3", "2/3", 0.8432], ["H", "6i", 0.1883, 0.8117, 0.6937]]}}, "values": {"formation_energy_eV_per_atom": -0.233, "energy_above_hull_meV_per_atom": 0, "cohesive_energy_eV_per_atom": 2.06, "band_gap_eV": 1.78, "gap_is_direct": false, "least_direct_gap_eV": 2.24, "density_g_per_cm3": 4.8, "volume_Å3_per_atom": 24.57, "magnetic_order": "none", "formation_energy_with_spin_orbit_eV_per_atom": -0.232, "band_gap_with_spin_orbit_eV": 1.76, "least_direct_gap_with_spin_orbit_eV": 2.1, "dimensions_of_bonding": 3, "is_polar": false, "nearest_neighbours_Å": {"Tl–H": 2.02, "K–H": 2.63, "Cs–H": 3.25}, "neighbours": {"Cs1": "6 H at 3.27 Å", "Cs2": "9 H (6 at 3.25 and 3 at 3.34 Å)", "K": "6 H at 2.63 Å [KH₆ octahedron]", "Tl": "3 H at 2.02 Å [TlH₃ trigonal pyramid]", "H": "1 Tl at 2.02 Å, 1 K at 2.63 Å and 4 Cs (2 at 3.25, 1 at 3.27 and 1 at 3.34 Å)"}, "shortest_distances_of_other_pairs_Å": {"Cs–Tl": 3.95, "Cs–K": 3.98}, "lowest_mixture_of_other_formulas": [{"formula": "CsH", "space_group": "Pm-3m", "share_of_atoms": 0.5, "formation_energy_eV_per_atom": -0.3, "structure_is_from": "the Materials Project"}, {"formula": "H2", "space_group": "I4/mmm", "share_of_atoms": 0.167, "formation_energy_eV_per_atom": -0.004, "structure_is_from": "the Materials Project"}, {"formula": "KH", "space_group": "Fm-3m", "share_of_atoms": 0.167, "formation_energy_eV_per_atom": -0.309, "structure_is_from": "the Materials Project"}, {"formula": "Tl", "share_of_atoms": 0.167}], "energy_above_that_mixture_meV_per_atom": -30}, "notes_on_the_results": {"notes": ["The CsH in the mixture lies 7 meV per atom below a measured form, which is in space group Fm-3m (COD 9008622).", "The relaxed crystal is itself among the listed phases, one from Alexandria.", "No moments survive from a start with parallel spins.", "The band gap is indirect, from Γ to K. The least direct gap lies at a point near k = (0.31, 0.31, 0). Here k is in the reciprocal axes of the conventional cell."], "on_the_method": {"known_error": "On compounds with a large volume per atom in our tests, it missed measured formation enthalpies by 0.06 eV per atom and volumes by 1.7% on average. Its competing phases and elements may have used any of our builds. Put on one zero, their energies agreed within 0.13 meV per atom in nine of ten, but about one magnetic run in fifty ended in another state."}}, "run_times": {"relaxation_and_ground_state": ["The learned potential PET-MAD, first guess at the structure, which DFT may not use (12 atoms): 11 s on 4 vCPUs (Intel Xeon).", "r²SCAN+rVV10 single point, 3 runs (12 atoms): from 6 s (18 k-points) to 12 s (144 k-points) on 4 vCPUs (AMD EPYC), summing to 29 s.", "r²SCAN+rVV10 relaxation (12 atoms, 36 k-points, 5 steps): 11 s on 4 vCPUs (AMD EPYC).", "r²SCAN+rVV10 single point with band energies (12 atoms, 36 k-points, bands at 47 k-points): 6 s on 16 vCPUs (AMD EPYC).", "r²SCAN+rVV10 single point with band energies, 2 runs (12 atoms, 36 k-points): 8 s (bands at 8 k-points) and 8 s (bands at 21 k-points) on 4 vCPUs (AMD EPYC).", "r²SCAN+rVV10+SOC single point with band energies (12 atoms, 18 k-points, bands at 11 k-points): 8 s on 16 vCPUs (AMD EPYC).", "Together these used 8.2 vCPU-minutes."]}}